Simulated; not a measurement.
{"formula": "C26H32CaN2O14P2", "space_group": "P-1", "property": "spin–orbit splittings at the band edges", "method": {"name": "r²SCAN with spin–orbit coupling", "program": "dft", "known_error": "In our tests on 11 semiconductors with no atom heavier than tellurium, r²SCAN's split-off energies were typically 5% under the measured ones (in Carrier and Wei, arXiv:cond-mat/0403409), while its gaps are usually too narrow, and its spin splittings have had only one test against measurement (Sakano et al., arXiv:1205.3005)."}, "notes": ["The bands, and so the gap, were made self-consistent with spin–orbit coupling, with no atom moved.", "The crystal has an inversion, which with time reversal keeps every level twofold, so no band's spins are split.", "Coordinates of k are in the reciprocal axes of the conventional cell.", "The remaining notes are on the crystal's structure and ground state.", "In a crystal of molecules, the gap in r²SCAN+rVV10 was typically 35 to 45% narrower than by G₀W₀ in our tests."], "structure": {"cell": {"a": 4.907, "b": 6.527, "c": 22.357, "alpha": 85.75, "beta": 83.42, "gamma": 84.72}, "sites": [["Ca", "1a", 0, 0, 0], ["C", "2i", -0.0014, 0.997, 0.2945], ["C", "2i", 0.0789, 0.282, 0.7644], ["C", "2i", 0.0532, 0.7918, 0.2803], ["C", "2i", 0.0928, 0.5285, 0.5213], ["C", "2i", 0.1681, 0.3929, 0.5692], ["C", "2i", 0.1938, 0.8743, 0.7351], ["C", "2i", 0.158, 0.0755, 0.3393], ["C", "2i", 0.2026, 0.7205, 0.5153], ["C", "2i", 0.2711, 0.1538, 0.7935], ["C", "2i", 0.3328, 0.9492, 0.7787], ["C", "2i", 0.3508, 0.4494, 0.6065], ["C", "2i", 0.381, 0.7653, 0.5553], ["C", "2i", 0.4536, 0.1862, 0.1907], ["P", "2i", 0.4395, 0.7109, 0.8843], ["O", "2i", 0.2152, 0.553, 0.8794], ["O", "2i", 0.1999, 0.3066, 0.9883], ["O", "2i", 0.1812, 0.2755, 0.3329], ["O", "2i", 0.2559, 0.8594, 0.0792], ["O", "2i", 0.2637, 0.9609, 0.3778], ["O", "2i", 0.3231, 0.8813, 0.9241], ["O", "2i", 0.3145, 0.4227, 0.0944], ["N", "2i", 0.4579, 0.6315, 0.5997], ["H", "2i", 0.0333, 0.44, 0.7766], ["H", "2i", 0.0129, 0.5956, 0.8852], ["H", "2i", 0.086, 0.2441, 0.5784], ["H", "2i", 0.2134, 0.4006, 0.9525], ["H", "2i", 0.158, 0.8336, 0.4791], ["H", "2i", 0.2597, 0.3725, 0.0221], ["H", "2i", 0.2371, 0.7158, 0.7231], ["H", "2i", 0.2007, 0.6926, 0.3038], ["H", "2i", 0.2928, 0.7104, 0.0859], ["H", "2i", 0.3753, 0.2135, 0.8279], ["H", "2i", 0.2788, 0.0988, 0.1853], ["H", "2i", 0.3222, 0.3126, 0.3619], ["H", "2i", 0.4168, 0.343, 0.6426], ["H", "2i", 0.4311, 0.92, 0.0781], ["H", "2i", 0.3745, 0.3161, 0.2177], ["H", "2i", 0.4707, 0.9121, 0.5523]], "relaxed_in": "r²SCAN+rVV10", "starting_structure": "a measured one from the Crystallography Open Database"}, "values": {"r²SCAN_gap_without_the_coupling_eV": 2.83, "r²SCAN_gap_with_the_coupling_eV": 2.83, "valence_top_at": "zone-boundary point k = (0.5, 0.5, 0.5)", "conduction_bottom_at": "zone-boundary point k = (0.5, 0.5, 0.5)", "valence_spin_splitting_meV": 0, "valence_spin_splitting_coefficient_α_eV_Å": 0, "conduction_spin_splitting_meV": 0, "conduction_spin_splitting_coefficient_α_eV_Å": 0}, "ground_state": {"method": "r²SCAN+rVV10", "program": "dft", "energy_above_hull_meV_per_atom": 151, "magnetic_order": "none"}, "notes_on_the_results": {"notes": ["Without the coupling, neither edge is a threefold level that lies clear of the other bands, so no split-off energy is given."]}, "run_times": {"this_property": ["r²SCAN single point, 2 runs (77 atoms): 17 s (18 k-points) and 63 s (60 k-points) on 16 vCPUs (Intel Xeon).", "r²SCAN single point with band energies, 3 runs (77 atoms, 18 k-points): from 17 s (bands at 15 k-points) to 30 s (bands at 65 k-points) on 16 vCPUs (Intel Xeon), summing to 65 s.", "r²SCAN+SOC single point with band energies (77 atoms, 18 k-points, with a search for the band edges over many further k-points): 57 s on 16 vCPUs (Intel Xeon).", "Together these used 54 vCPU-minutes."]}}